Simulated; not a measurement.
{"formula": "MnCu7Al4", "space_group": "P-1", "property": "altermagnetism and spin splitting", "method": {"name": "r²SCAN", "program": "dft", "known_error": "Its classing of a given order agreed with a second analysis for all 137 antiferromagnets in our tests, so it is as sure as the calculated order and structure."}, "notes": ["The remaining notes are on the crystal's structure and ground state.", "r²SCAN can give a metal moments that are too large, or that the real one lacks, and can choose the wrong order."], "structure": {"cell": {"a": 5.136, "b": 5.962, "c": 5.585, "alpha": 74.11, "beta": 68.18, "gamma": 80.26}, "sites": [["Mn", "1a", 0, 0, 0], ["Cu", "1d", 0.5, 0, 0], ["Cu", "2i", 0.0976, 0.3469, 0.1601], ["Cu", "2i", 0.2502, 0.0099, 0.49], ["Cu", "2i", 0.3241, 0.3346, 0.6679], ["Al", "2i", 0.1715, 0.6782, 0.3465], ["Al", "2i", 0.4072, 0.6781, 0.8134]], "relaxed_in": "r²SCAN", "starting_structure": "a calculated one from the Alexandria database"}, "values": {"is_altermagnet": false, "largest_spin_moment_within_a_sphere_μB": 3.58}, "ground_state": {"method": "r²SCAN", "program": "dft", "energy_above_hull_meV_per_atom": 67, "magnetic_order": "antiferromagnetic"}, "notes_on_the_results": {"notes": ["In the calculated order, spins are opposed in all of the Mn–Mn pairs at 5.14 Å and in all at 5.59 Å. The real crystal's pattern can be another.", "It isn't an altermagnet, since a translation takes one spin's atoms to the other's, which makes the two spins' bands the same at every k-point. None of the orders that were searched is one."]}}